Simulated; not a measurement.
{"formula": "Zn4BeS5", "space_group": "I-4m2", "property": "point defect", "of": {"defect": "Be on Zn's site", "site": ["Zn", "4e", 0, 0, 0.1981]}, "method": {"name": "r²SCAN supercell at one k-point, searched from several starting structures in PBEsol, corrected for its size, and set against HSE06's band edges", "program": "VASP 6.6.1, with our DFT code for the band edges and the permittivity, and pydefect 0.10.1 for the correction", "known_error": "This sort of defect wasn't checked systematically, but donors' levels deeper than 0.1 eV were 0.4 eV from measured ones on average, and anion vacancies' 0.6 eV; formation energies were 0.5 eV off for Schottky and Frenkel pairs, nearly all in halides, and a like calculation of neutral oxygen vacancies was 0.8 eV off."}, "notes": ["An electron that might trap itself beside it wasn't sought. Only the nearest neighbours are listed, so longer bonds may be left out. HSE06 often makes so wide a gap too narrow, by a few tenths of an eV or, in the widest, by over 2 eV, so levels may lie further from one edge or both than is given, and one just inside the true gap may be missed. The edges' error also passes into the formation energies of charged states, and of those with a shallow or localised carrier.", "The remaining notes are on the crystal's structure and ground state.", "The gap in r²SCAN is typically 20 to 30% too narrow, by our tests."], "values": {"host_band_gap_eV": 3.75, "stable_charges": [0], "transition_levels": [], "formation_energy_with_fermi_level_at_valence_band_top_eV": {"+2": 1.01, "0": 0.1}, "formation_energy_with_fermi_level_in_mid_gap_eV": 0.1, "growth_for_these_energies": {"favours_the_defect": "most", "chemical_potentials_from_elements_at_0_K_eV": {"Be": -0.48, "Zn": 0.0}, "in_equilibrium_with": ["the phases into which the crystal would decompose, in its place", "solid BeS from the Materials Project", "solid ZnS from the Materials Project"]}}, "structure": {"cell": {"a": 3.726, "c": 26.625}, "sites": [["Zn", "4e", 0, 0, 0.1981], ["Zn", "4e", 0, 0, 0.4057], ["Be", "2a", 0, 0, 0], ["S", "2c", 0, 0.5, 0.25], ["S", "4f", 0, 0.5, 0.042], ["S", "4f", 0, 0.5, 0.6462]], "relaxed_in": "r²SCAN", "starting_structure": "a calculated one, made by putting other elements into a structure from the Materials Project or the Crystallography Open Database and relaxing it with the learned potential PET-OMat"}, "ground_state": {"method": "r²SCAN", "program": "our DFT code", "energy_above_hull_meV_per_atom": 22, "magnetic_order": "none"}, "notes_on_the_results": {"notes": ["Charges from +2 to −2 were calculated, in a supercell of 90 atoms whose images lie 11.2 Å apart. There, at one mean-value k-point, away from Γ, VASP relaxed 14 defect structures with PBEsol, and then, with r²SCAN, the best at each charge that the defect held. A relaxation stops, often at its first step in the second functional, once it is predicted to gain under 4 meV more in the first or 8 meV in the second, and that gain is counted. One that runs out of steps may have up to 50 meV left. The size correction (after Kumagai and Oba) uses a static permittivity of 8.2 to 8.5 by axis. Of two sites it is on the one that is lowest at a charge of 0, by 0.03 eV in PBEsol. Its other charges were started only there, and on another site its levels may differ.", "Aligned by the mean electrostatic potential, HSE06's valence-band top lies 0.47 eV below r²SCAN's, and its conduction-band bottom 0.18 eV above r²SCAN's, whose gap is 3.11 eV with the supercell's settings. Unless it is said below, a deep level stays put while those edges move, so its depth changes by that edge's shift.", "The defect is neutral at every Fermi level, with no level in the gap. No positive state was found to be stable in the gap (though the crossing (+2/0) lies only 0.46 eV inside the valence band).", "At a charge of 0, it has 4 S at 2.15 Å, where Zn had 4 S at 2.32 Å.", "These energies put the crystal 22 meV per atom above its competing phases of other formulas, which is within the functional's error, so it is taken as level with them, which narrows the chemical potentials' range or fixes them."]}, "run_times": {"this_property": ["Our DFT code, r²SCAN single point (10 atoms, 49 k-points): 4 s on 4 vCPUs (Intel Xeon 6975P-C).", "Our DFT code, HSE06 single point with band energies (10 atoms, 25 k-points, bands at 3 k-points): 27 s on 16 vCPUs (AMD EPYC).", "Our DFT code, r²SCAN single point with band energies (10 atoms, 144 k-points, bands at 4 k-points): 11 s on 4 vCPUs (AMD EPYC).", "Our DFT code, r²SCAN DFPT Γ-point phonons, permittivity and Born charges with their ground state (10 atoms, 49 k-points, further k-points of its own for the field's response): 24 s on 16 vCPUs (AMD EPYC).", "pydefect, finite-size charge corrections, 13 runs: 2 to 3 s each on 4 vCPUs, summing to 32 s.", "Its runs, timed or not, include those on the perfect crystal, and any on an element, but not those behind its hull of competing phases."]}}